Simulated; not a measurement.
{"formula": "La2MgTiO6", "space_group": "C2/m", "property": "elastic stiffness", "method": {"name": "r²SCAN, from the stresses under strains of about 1% with the atoms relaxed, at 0 K", "program": "dft", "known_error": "In our tests of r²SCAN on semiconductors and insulators without moments, the bulk modulus was typically 6% from the measured one (167 crystals), and the shear modulus 4%, mostly too high (57)."}, "notes": ["The constants are the independent ones, in Voigt's notation, with x along a and y in the plane of a and b.", "The first three moduli are a polycrystal's, as Hill's means of Reuss's and Voigt's bounds, and they give the sound speeds and the Debye temperature. The hydrostatic bulk modulus is a single crystal's, in the limit of zero pressure. The minimum conductivity is Cahill's estimate of what vibrations alone would carry in the same solid fully disordered, at high temperature, and isn't the crystal's.", "An elastically stable crystal can still have unstable vibrations.", "The remaining notes are on the crystal's structure and ground state.", "In a wide-gap oxide of Ti, V, Nb, Ta, Mo or W, the gap in r²SCAN is typically 0 to 15% below the measured edge of absorption, by our tests."], "values": {"bulk_modulus_GPa": 162, "shear_modulus_GPa": 85.4, "young_modulus_GPa": 218, "poisson_ratio": 0.28, "elastically_stable": true, "elastic_constants_GPa": {"C11": 292, "C12": 89.3, "C13": 106, "C22": 295, "C23": 94.4, "C33": 303, "C44": 78.5, "C55": 92.6, "C66": 64.8, "C15": -19.5, "C25": -4.1, "C35": -18.9, "C46": -11.1}, "density_g_per_cm3": 6.09, "hydrostatic_bulk_modulus_GPa": 161, "bulk_modulus_bounds_GPa": [161, 163], "shear_modulus_bounds_GPa": [83.4, 87.3], "universal_anisotropy_index": 0.25, "bulk_over_shear_modulus": 1.9, "young_moduli_along_x_y_z_GPa": [242, 253, 249], "linear_compressibilities_along_x_y_z_per_TPa": [2.13, 2.13, 1.95], "longitudinal_sound_speed_km_per_s": 6.73, "transverse_sound_speed_km_per_s": 3.74, "mean_sound_speed_km_per_s": 4.17, "debye_temperature_K": 540, "minimum_lattice_thermal_conductivity_W_per_m_K": 1.5}, "structure": {"cell": {"a": 9.626, "b": 5.537, "c": 5.593, "beta": 125.38}, "sites": [["La", "4i", 0.2505, 0, 0.7419], ["Mg", "2a", 0, 0, 0], ["Ti", "2d", 0, 0.5, 0.5], ["O", "4i", 0.2575, 0, 0.1733], ["O", "8j", 0.0459, 0.2548, 0.303]], "relaxed_in": "r²SCAN", "starting_structure": "a calculated one from the Alexandria database"}, "ground_state": {"method": "r²SCAN", "program": "dft", "energy_above_hull_meV_per_atom": 5, "magnetic_order": "none"}, "notes_on_the_results": {"notes": ["The remaining notes are on the crystal's structure and ground state.", "The crystal lies 5 meV per atom above another structure of this formula, a measured one (COD 1521493) in space group P2_1/c."]}, "run_times": {"this_property": ["r²SCAN relaxation in a fixed cell for the elastic constants, 9 runs (10 atoms, 144 k-points): from 6 s (1 step) to 15 s (5 steps) on 16 vCPUs (AMD EPYC), summing to 97 s."]}}